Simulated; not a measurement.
{"material": "amorphous SiO₂/largely crystalline HfO₂ with an oxide layer of 50% Tb and 50% Ti", "family": "dipole layers between amorphous silica and largely crystalline hafnia", "design": {"dopant": "Tb", "codopant": "Ti", "share": 50}, "added_cations_1e14_per_cm2": {"Tb": 3.63, "Ti": 3.63}, "method": "Learned potentials made this structure. NEP89 quenched the two films, and PET-MAD relaxed them, and then, with every mass set to 25 u, melted the middle of the stack at 5000 K, held it at 3200 K for 4.5 ps, cooled it to 1400 K in 9 ps and then to 100 K, and relaxed it. r²SCAN in our DFT code at 500 eV (PAW, Γ point, dipole correction) then relaxed it for up to 12 steps, towards 0.12 eV/Å. Atoms tagged 0 stayed where the potentials put them, and those tagged 2 moved as one body. The undoped stacks' and crystalline oxides' values were calculated beforehand in our DFT code, with the same PAW files. A threshold shift is the vacuum step of a blank, which is the same stack with a layer of HfO₂, less this stack's. The learned potential is poor for open 4f shells, so it melted Y in place of Tb, and only the DFT relaxation tells the two apart. There Tb is trivalent, with its 4f electrons held in the core, so their levels are left out of the gap.", "check_against_measurements": "This method missed its check: for six elements, differences between mean shifts were 0.32 V off, where 0.25 was allowed and predicting no change gives 0.44. That supports a large change's direction, and not its size. The other quantities are unchecked. No measured shift was compared for Tb. Measured with Ti alone, in other stacks: about +0.25 V for 1 nm of its oxide (Maeng et al., Applied Physics Letters 96, 082905, 2010).", "limits": "There is no silicon channel, gate metal or fixed charge, and the layer was put at the interface by hand. The potentials have no explicit long-range electrostatics. PET-MAD's energies favour large dipoles more than r²SCAN's do, so it probably exaggerates differences between layers. The slab's free faces can set its gap. The melt's height is fixed by an assumed volume for each oxide, which the added thickness mostly repeats.", "note": "This is one small glass. Its step scatters from glass to glass by 0.6 to 1.2 V, depending on the layer, so only the mean of many is a prediction. A state's shares are as our DFT code divides it among the atoms, and another division would give other shares.", "caution": "Some of these results are doubtful; see the notes after them.", "zero_of_the_shifts": "The blank only adds HfO₂ to HfO₂, which should shift nothing, yet its vacuum step lies 0.26 ± 0.05 V from that of the stack with no layer, for an unknown cause. So the zero of these shifts is unsure by about that much, and those from the blank were mostly more negative than the measured ones. This layer's mean shift is negative from the blank and positive from the stack with no layer, so the calculation doesn't show which way it moves a threshold.", "threshold_shift_of_all_cells_V": {"mean": -0.234, "standard_error": 0.068, "cells": 128, "mean_from_the_stack_with_no_layer": 0.031}, "r2SCAN": {"vacuum_step_hafnia_less_silica_eV": -2.1, "slab_gap_eV": 3.429, "highest_filled_state_shares": {"O": 0.95, "Si": 0.03, "Hf": 0.0, "Ti": 0.0, "Tb": 0.02}, "lowest_empty_state_shares": {"O": 0.2, "Si": 0.01, "Hf": 0.01, "Ti": 0.77, "Tb": 0.0}, "threshold_shift_V": 0.239, "largest_force_left_eV_per_angstrom": 0.086, "dopants": {"Tb": {"effective_coordination_number": 5.29, "oxygen_bond_angstrom": 2.266, "share_of_its_oxygens_on_Si": 0.2, "share_of_its_oxygens_on_Hf": 0.8}, "Ti": {"effective_coordination_number": 4.28, "oxygen_bond_angstrom": 1.861, "share_of_its_oxygens_on_Si": 0.5, "share_of_its_oxygens_on_Hf": 0.44}}, "Si_O_Si_bridges": 41, "oxygens_on_one_Si": 14, "O_O_bonds": 0}, "structure_from_the_learned_potentials": {"cell_angstrom": [10.5, 10.5, 29.0], "elements": "O O O O Si O Si O O O O O Si O O Si Si Si O Si Si O O O Si O Si O O Si O O O Si O O O O O Si Si O O Si O O O O O Si Si O O O O O O Si Si O Si O O O Si Si O O Si O O Si O Hf Hf O O O O O O O O O O O O Hf O O Hf Hf O O O Hf Hf O O Hf O Hf Hf O Hf Hf Hf Hf O O Hf O Hf O O O O O O O O O O Hf O O O O Hf Hf Hf Hf O O O O Hf O Hf O O Hf O O O O O O O Ti Ti Tb O O O O Tb Tb O Tb O O Ti O Ti O", "tags": "0100111100100001010001101111000100100000111011001000101111110001101011012121122222111221122212221112111211211122221211112111212221121222222121111111111111111111111111", "positions_angstrom": [[7.958, 3.794, 7.576], [4.163, 7.789, 13.068], [5.118, 6.359, 5.276], [9.864, 5.05, 6.025], [2.924, 9.66, 9.509], [0.923, 2.833, 9.796], [3.639, 4.814, 10.418], [5.095, 5.871, 18.003], [9.252, 0.925, 7.727], [0.346, 1.408, 5.594], [4.267, 3.746, 11.51], [6.62, 9.999, 7.59], [1.799, 3.466, 8.538], [5.679, 4.941, 7.365], [5.818, 0.955, 5.417], [0.847, 6.327, 11.411], [1.825, 1.175, 6.272], [6.516, 5.504, 10.382], [1.164, 7.209, 6.483], [4.845, 2.131, 5.968], [5.746, 4.946, 5.732], [6.523, 4.008, 9.628], [5.378, 1.276, 10.798], [1.703, 10.051, 6.278], [0.918, 1.326, 10.434], [4.873, 5.88, 10.185], [2.699, 5.305, 15.273], [6.811, 5.366, 11.94], [5.318, 7.782, 7.606], [0.31, 5.913, 7.057], [3.46, 8.271, 5.931], [2.29, 0.552, 10.041], [8.858, 8.914, 8.756], [5.643, 9.071, 8.539], [3.165, 8.684, 10.768], [2.117, 8.838, 8.356], [7.311, 4.863, 5.267], [4.976, 3.59, 5.216], [1.847, 2.175, 7.56], [2.095, 8.552, 6.758], [9.091, 7.322, 9.32], [0.691, 1.496, 14.589], [6.228, 9.075, 10.057], [9.296, 1.217, 6.098], [3.546, 1.621, 12.696], [3.261, 3.903, 9.106], [4.357, 10.012, 8.857], [9.771, 6.56, 8.082], [7.657, 6.566, 9.707], [6.4, 3.652, 8.049], [5.002, 7.804, 6.006], [8.697, 2.614, 5.522], [10.303, 7.157, 10.43], [8.28, 0.032, 5.548], [7.772, 0.605, 9.976], [6.646, 10.204, 12.354], [2.17, 5.515, 10.777], [8.984, 0.019, 9.051], [6.466, 0.048, 10.763], [10.352, 5.461, 12.337], [6.719, 10.214, 5.953], [3.318, 1.574, 5.694], [5.481, 2.404, 7.478], [0.686, 1.452, 12.052], [10.19, 1.708, 13.312], [8.514, 4.124, 6.08], [10.289, 0.298, 9.949], [6.064, 8.851, 5.328], [4.808, 2.277, 11.979], [4.181, 5.411, 14.596], [1.253, 4.799, 7.789], [2.834, 8.36, 12.31], [6.303, 2.446, 21.96], [6.36, 9.554, 19.659], [7.768, 2.444, 23.353], [6.234, 9.414, 17.658], [9.208, 9.84, 17.277], [1.05, 5.946, 21.964], [1.05, 9.451, 21.96], [1.053, 2.45, 21.97], [9.026, 9.46, 21.763], [3.814, 7.7, 23.719], [5.156, 0.512, 20.186], [9.978, 4.259, 20.093], [1.552, 4.922, 14.244], [6.62, 4.192, 23.782], [3.777, 9.461, 21.764], [8.459, 4.02, 16.568], [3.909, 2.116, 18.025], [3.812, 4.198, 23.73], [5.19, 7.695, 22.254], [7.772, 5.943, 23.352], [3.965, 1.202, 15.363], [1.375, 7.699, 23.772], [9.028, 2.447, 21.771], [5.184, 0.697, 22.253], [3.921, 6.069, 19.576], [1.0, 9.504, 18.476], [0.302, 2.476, 18.296], [10.434, 0.699, 22.255], [4.892, 4.065, 20.076], [2.41, 8.515, 17.037], [2.561, 9.568, 19.906], [6.625, 7.694, 23.779], [9.559, 9.448, 19.317], [4.696, 0.372, 16.93], [7.773, 9.448, 23.349], [3.261, 2.614, 19.789], [7.961, 7.994, 19.243], [10.2, 0.666, 20.199], [2.522, 5.946, 23.349], [6.3, 9.446, 21.964], [2.521, 2.448, 23.358], [9.06, 4.198, 23.726], [0.242, 6.074, 18.171], [1.368, 0.696, 23.782], [2.296, 0.925, 20.142], [7.911, 0.347, 19.26], [10.352, 7.747, 20.19], [8.155, 5.713, 17.77], [9.059, 0.696, 23.728], [2.583, 6.921, 15.723], [3.56, 9.811, 18.234], [9.276, 6.166, 19.468], [6.617, 0.697, 23.778], [6.771, 0.112, 15.294], [3.81, 0.699, 23.726], [1.372, 4.2, 23.784], [10.437, 7.699, 22.251], [9.217, 2.398, 19.637], [2.541, 0.741, 14.13], [10.436, 4.196, 22.258], [2.682, 7.486, 18.938], [9.027, 5.949, 21.767], [9.064, 7.7, 23.72], [3.78, 5.944, 21.767], [2.521, 9.451, 23.348], [3.777, 2.451, 21.772], [5.184, 4.193, 22.258], [5.163, 7.779, 20.136], [6.301, 5.942, 21.967], [1.056, 4.348, 17.817], [2.424, 4.416, 19.403], [8.745, 1.82, 16.405], [6.567, 3.925, 15.968], [6.259, 1.488, 17.462], [6.145, 7.003, 15.142], [9.598, 3.181, 13.382], [1.784, 10.015, 15.912], [10.195, 4.758, 14.018], [7.678, 0.45, 16.947], [5.657, 3.577, 17.93], [10.42, 4.101, 16.108], [2.656, 4.445, 16.632], [6.084, 2.397, 13.091], [7.856, 3.28, 18.514], [6.652, 7.209, 17.308], [0.292, 0.825, 16.764], [2.366, 9.618, 13.154], [6.416, 4.951, 13.976], [1.569, 7.382, 12.391], [8.888, 0.762, 13.415], [4.416, 7.395, 14.809], [8.546, 5.218, 14.772], [7.085, 0.842, 13.656], [4.203, 8.833, 15.999]]}, "structure_after_r2SCAN": {"cell_angstrom": [10.5, 10.5, 29.0], "elements": "O O O O Si O Si O O O O O Si O O Si Si Si O Si Si O O O Si O Si O O Si O O O Si O O O O O Si Si O O Si O O O O O Si Si O O O O O O Si Si O Si O O O Si Si O O Si O O Si O Hf Hf O O O O O O O O O O O O Hf O O Hf Hf O O O Hf Hf O O Hf O Hf Hf O Hf Hf Hf Hf O O Hf O Hf O O O O O O O O O O Hf O O O O Hf Hf Hf Hf O O O O Hf O Hf O O Hf O O O O O O O Ti Ti Tb O O O O Tb Tb O Tb O O Ti O Ti O", "tags": "0100111100100001010001101111000100100000111011001000101111110001101011012121122222111221122212221112111211211122221211112111212221121222222121111111111111111111111111", "positions_angstrom": [[7.958, 3.794, 7.576], [4.249, 7.772, 12.988], [5.118, 6.359, 5.276], [9.864, 5.05, 6.025], [2.932, 9.651, 9.5], [0.937, 2.831, 9.795], [3.675, 4.872, 10.361], [5.293, 5.932, 17.874], [9.252, 0.925, 7.727], [0.346, 1.408, 5.594], [4.342, 3.834, 11.453], [6.62, 9.999, 7.59], [1.799, 3.466, 8.538], [5.679, 4.941, 7.365], [5.818, 0.955, 5.417], [0.901, 6.389, 11.377], [1.825, 1.175, 6.272], [6.534, 5.542, 10.312], [1.164, 7.209, 6.483], [4.845, 2.131, 5.968], [5.746, 4.946, 5.732], [6.532, 4.02, 9.62], [5.401, 1.318, 10.751], [1.703, 10.051, 6.278], [0.942, 1.323, 10.425], [4.905, 5.932, 10.097], [2.88, 5.316, 15.16], [6.871, 5.428, 11.855], [5.318, 7.782, 7.606], [0.31, 5.913, 7.057], [3.46, 8.271, 5.931], [2.305, 0.539, 10.041], [8.858, 8.914, 8.756], [5.643, 9.071, 8.539], [3.194, 8.64, 10.72], [2.117, 8.838, 8.356], [7.311, 4.863, 5.267], [4.976, 3.59, 5.216], [1.847, 2.175, 7.56], [2.095, 8.552, 6.758], [9.107, 7.34, 9.31], [0.786, 1.452, 14.568], [6.232, 9.098, 10.059], [9.296, 1.217, 6.098], [3.59, 1.754, 12.641], [3.264, 3.92, 9.09], [4.357, 10.012, 8.857], [9.771, 6.56, 8.082], [7.664, 6.6, 9.644], [6.4, 3.652, 8.049], [5.002, 7.804, 6.006], [8.697, 2.614, 5.522], [10.326, 7.206, 10.422], [8.28, 0.032, 5.548], [7.79, 0.615, 9.968], [6.651, 10.264, 12.345], [2.223, 5.597, 10.732], [8.998, 0.019, 9.05], [6.475, 0.08, 10.742], [10.441, 5.469, 12.285], [6.719, 10.214, 5.953], [3.318, 1.574, 5.694], [5.481, 2.404, 7.478], [0.753, 1.464, 12.044], [10.273, 1.718, 13.309], [8.514, 4.124, 6.08], [10.302, 0.301, 9.952], [6.064, 8.851, 5.328], [4.871, 2.362, 11.912], [4.381, 5.41, 14.522], [1.253, 4.799, 7.789], [2.907, 8.362, 12.273], [6.502, 2.524, 21.853], [6.579, 9.629, 19.57], [7.966, 2.522, 23.245], [6.447, 9.491, 17.584], [9.398, 9.89, 17.212], [1.248, 6.024, 21.856], [1.249, 9.529, 21.852], [1.251, 2.528, 21.862], [9.224, 9.538, 21.655], [4.013, 7.778, 23.611], [5.368, 0.603, 20.083], [10.183, 4.344, 19.99], [1.758, 4.899, 14.114], [6.819, 4.27, 23.675], [3.976, 9.539, 21.656], [8.673, 4.106, 16.487], [4.096, 2.164, 17.895], [4.011, 4.276, 23.622], [5.389, 7.773, 22.146], [7.971, 6.021, 23.244], [4.22, 1.144, 15.196], [1.574, 7.777, 23.664], [9.227, 2.525, 21.663], [5.383, 0.775, 22.145], [4.151, 6.126, 19.471], [1.205, 9.555, 18.393], [0.543, 2.562, 18.229], [10.633, 0.777, 22.147], [5.113, 4.137, 19.978], [2.635, 8.504, 16.947], [2.774, 9.634, 19.797], [6.824, 7.772, 23.671], [9.763, 9.509, 19.24], [4.912, 0.407, 16.824], [7.971, 9.526, 23.241], [3.482, 2.662, 19.671], [8.159, 8.075, 19.173], [10.418, 0.74, 20.089], [2.721, 6.024, 23.241], [6.498, 9.524, 21.856], [2.72, 2.526, 23.25], [9.258, 4.276, 23.618], [0.446, 6.158, 18.065], [1.567, 0.774, 23.674], [2.511, 0.989, 20.045], [8.121, 0.427, 19.19], [10.564, 7.81, 20.091], [8.335, 5.796, 17.674], [9.258, 0.774, 23.62], [2.743, 6.93, 15.595], [3.764, 9.864, 18.137], [9.476, 6.242, 19.355], [6.816, 0.775, 23.67], [6.917, 0.191, 15.263], [4.009, 0.777, 23.618], [1.57, 4.278, 23.676], [10.636, 7.777, 22.143], [9.431, 2.472, 19.53], [2.676, 0.788, 14.063], [10.635, 4.274, 22.15], [2.899, 7.521, 18.822], [9.226, 6.027, 21.659], [9.263, 7.778, 23.612], [3.978, 6.022, 21.659], [2.72, 9.529, 23.24], [3.976, 2.529, 21.664], [5.383, 4.271, 22.15], [5.363, 7.842, 20.032], [6.5, 6.02, 21.859], [1.272, 4.428, 17.738], [2.659, 4.48, 19.3], [8.977, 1.892, 16.386], [6.81, 3.887, 15.857], [6.449, 1.53, 17.42], [6.355, 7.005, 14.989], [9.71, 3.204, 13.422], [2.071, 10.055, 15.862], [10.375, 4.795, 13.972], [7.882, 0.533, 16.877], [5.859, 3.641, 17.814], [10.632, 4.192, 16.043], [2.853, 4.471, 16.53], [6.166, 2.472, 13.005], [8.063, 3.369, 18.435], [6.826, 7.305, 17.159], [0.528, 0.834, 16.756], [2.536, 9.678, 13.076], [6.613, 4.957, 13.891], [1.6, 7.434, 12.394], [8.944, 0.804, 13.357], [4.614, 7.377, 14.707], [8.745, 5.314, 14.726], [7.144, 0.919, 13.605], [4.469, 8.731, 16.0]]}, "notes_on_the_results": {"known_limit": "Where our DFT code holds a lanthanide's 4f shell in the core, it uses pslibrary's PAW files with an added f projector. That projector was set by agreement with VASP, so a repeat in VASP isn't wholly independent. "}, "run_times": ["melt and quench of 2 cells with the learned potential PET-MAD, 64 runs (166 atoms): 2,041 to 7,983 s each on 4 vCPUs (AMD EPYC, Intel Xeon).", "r²SCAN relaxation in our DFT code, 128 runs (166 atoms): 125 to 1,268 s each on 16 vCPUs (AMD EPYC, Intel Xeon).", "HSE06 single point in our DFT code, 4 runs (166 atoms): 578 to 921 s each on 16 vCPUs (AMD EPYC, Intel Xeon)."]}